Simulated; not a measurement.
{"formula": "LaSiBO5", "space_group": "P3_1", "property": "point defect", "of": {"defect": "B on Si's site"}, "method": {"name": "HSE06 supercell at one k-point, with the atoms held where r²SCAN left them after a search in PBEsol, and corrected for its size", "program": "VASP 6.6.1, with our DFT code for the band gap and the permittivities, and pydefect 0.10.1 for the correction"}, "notes": ["Charges from +3 to −1 were calculated, in a supercell of 72 atoms whose images lie 9.6 Å apart. There, at one mean-value k-point, away from Γ, VASP relaxed 15 defect structures with PBEsol, and then, with r²SCAN, the best at each charge that the defect held. A relaxation stops, often at its first step in the second functional, once it is predicted to gain under 4 meV more in the first or 8 meV in the second, and that gain is counted. One that runs out of steps may have up to 50 meV left. The size correction (after Kumagai and Oba) uses a static permittivity of 10.4 to 11.8 by axis.", "This B has no valence electron left to give once the defect's charge is −1, so at +1 the further holes are on the host's atoms. Only the nearest neighbours are listed, so longer bonds may be left out.", "The remaining notes are on the crystal's structure and ground state.", "The gap in r²SCAN is typically 20 to 30% too narrow, by our tests."], "caution": "Some of these results are doubtful; see the notes after them.", "values": {"host_band_gap_eV": 7.18, "stable_charges": [1, 0, -1], "transition_levels": [{"charges": "+1/0", "above_valence_band_eV": 1.27, "below_conduction_band_eV": 5.91}, {"charges": "0/-1", "above_valence_band_eV": 1.47, "below_conduction_band_eV": 5.7}]}, "structure": {"cell": {"a": 6.89, "c": 6.738}, "sites": [["La", "3a", -0.0008, 0.4093, 0], ["Si", "3a", -0.002, 0.4135, 0.5016], ["B", "3a", 0.1011, 0.1133, 0.3123], ["O", "3a", -0.0513, 0.9476, 0.4518], ["O", "3a", 0.1348, 0.6068, 0.6611], ["O", "3a", 0.1532, 0.3465, 0.361], ["O", "3a", 0.3324, 0.1414, 0.3137], ["O", "3a", 0.5458, 0.3987, 0.6716]], "relaxed_in": "r²SCAN", "starting_structure": "a measured one from the Crystallography Open Database"}, "ground_state": {"method": "r²SCAN", "program": "our DFT code", "energy_above_hull_meV_per_atom": 0, "magnetic_order": "none"}, "notes_on_the_results": {"notes": ["VASP then ran HSE06 on three of the defect's structures and on the perfect cell, with the atoms held. Those are the states that were stable in r²SCAN or might become so, and the hybrid hasn't tested any other charge. The valence-band top is the perfect cell's highest level, moved by r²SCAN's step from its k-point to the true top, and the gap of 7.2 eV is HSE06's by our DFT code.", "As the Fermi level rises through the gap, the defect's charge goes from +1 to 0, then −1. (+1/0) lies 1.27 eV above the valence-band top and 5.91 eV below the conduction-band bottom. (0/−1) lies 1.47 eV above the valence-band top and 5.70 eV below the conduction-band bottom.", "Counting from the valence-band top, the study from r²SCAN's energies, in the same gap, has (+1/0) at 0.97 eV; (0/−1) at 1.53 eV.", "At a charge of −1, it has 4 O at 1.46 to 1.56 Å, where Si had 4 O at 1.60 to 1.66 Å. At a charge of 0, with one unpaired electron and 93% of the atoms' spin on two O, it has 4 O at 1.45 to 1.50 Å, where Si had 4 O at 1.60 to 1.66 Å. At a charge of +1, it has 4 O at 1.41 to 1.50 Å, where Si had 4 O at 1.60 to 1.66 Å, and lies 0.3 Å off the site, and two O have formed a bond of 1.53 Å.", "At a charge of +1, HSE06 leaves a force of 0.9 eV/Å, net of any in the perfect cell, on an atom, so that state might gain up to some tenths of an eV by relaxing.", "Much of the conduction-band bottom lies on La, whose 4f levels r²SCAN misplaces, so the defect's levels are less sure than usual.", "The charge 0 is stable by only 0.10 eV, which is within this method's error, so it may not be stable at all. In the study in r²SCAN, the last hole at a charge of +1 is bound hardly more deeply, if at all, than one that traps itself in the perfect crystal, which gains 0.99 eV with its self-interaction avoided. So it may belong or pass to the host, and that charge may not be stable. HSE06 often makes so wide a gap too narrow, by a few tenths of an eV or, in the widest, by over 2 eV, so levels may lie further from one edge or both than is given, and one just inside the true gap may be missed.", "The remaining notes are on the crystal's structure and ground state.", "The crystal's relaxation moved far from the starting structure."], "on_the_method": {"known_error": "This sort of defect wasn't checked systematically, but donors' levels deeper than 0.1 eV were 0.3 eV from measured ones on average, and anion vacancies' 0.5 eV."}}, "run_times": {"this_property": ["Our DFT code, r²SCAN single point (24 atoms, 4×4×4 k-mesh): 14 s on 4 vCPUs (AMD EPYC).", "Our DFT code, HSE06 single point with band energies (24 atoms, 18 k-points, bands at 6 k-points): 1.7 min on 16 vCPUs (AMD EPYC).", "Our DFT code, r²SCAN single point with band energies (24 atoms, 81 k-points, bands at 4 k-points): 20 s on 4 vCPUs (AMD EPYC).", "Our DFT code, r²SCAN DFPT Γ-point phonons, permittivity and Born charges with their ground state (24 atoms, 4×4×4 k-mesh, further k-points of its own for the field's response): 64 s on 16 vCPUs (AMD EPYC).", "pydefect, finite-size charge corrections, 16 runs: 2 to 3 s each on 4 vCPUs, summing to 34 s.", "Its runs, timed or not, include those on the perfect crystal, and the semilocal search for the defect's structures."]}}